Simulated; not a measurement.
{"series": "The residual resistivity of RhAl (CsCl type) with Cl on sites of Rh", "what_changes": "their number", "about": "These values are gathered from the members' own records, and the series may have further members that aren't given here. A pair of members is compared in the methods that have both. The methods disagree on it if two put it in opposite orders, each by more than any stated margin, and it's otherwise too close to tell if one is within that margin. Signs are counted likewise. A percentage is null where the mean size is within the margin. Agreement between methods doesn't show that they're right.", "quantities": [{"quantity": "the residual resistivity, in µΩ·cm", "methods_and_checks": ["The Kubo–Greenwood formula on plane-wave DFT in VASP, with our own extrapolation from an added scattering rate η to none, in three random supercells of about 200 sites, with their atoms at rest after relaxations by a learned potential and then PBEsol. The cells' scatter leaves a value unsure by several per cent or more, in all the methods alike, so close members' order is unsure. We didn't calculate whether a crystal would hold so much disorder. We compared about 680 of our results with about 3 defects for each 100 sites, in PBEsol, with the dilute limit by another method and program, which they needn't match exactly. In hosts with ample carriers, about 530 defects with no spin gave a median of 0.99 times that limit, with four fifths between 0.78 and 1.22 times, and all between 0.3 and 2.5. Another 70 weak scatterers, whose limit is under 5 µΩ·cm, gave 0.8 to 2.3 times, and 34 that were run with spin 0.2 to 1.9. In semimetals and other hosts with few carriers, 46 gave 0.1 to 3.3 times. That leaves out the cases that we call unresolved and ten whose guests lay in another place, and no larger amount was compared. The functionals share these errors, so their spread is no bound on them. This method narrowly passed its lab check on crystals. r²SCAN (or PBEsol, for three with moments) was off by a factor of 1.32 on average, where our limit for passing is 1.35, against the measured residual resistivities of 21 crystals with 2 to 26% of vacancies or solutes. It gave 0.6 to 1.3 times the measured value, but 3.5 times for one nitride whose perfect crystal is unstable. It put in the right order all ten pairs that differ only in amount, and whose measured values differ by over 20%. None had interstitials or exchanged atoms, and none was of NiAl, TiN, Ru, Mo, Rh or Ir."], "members": [{"member": "2.8 for each 100 of all its sites, which is 6% of its Rh sites", "note": "In the relaxation up to 3 of a cell's atoms on sites moved by over 0.6 Å, so many of its defects may have changed their form, and the name says only how they began.", "r²SCAN": 146.0, "PBEsol": 144.0, "LDA": 143.0}, {"member": "6.1 for each 100 of all its sites, which is 12% of its Rh sites", "note": "In the relaxation up to 14 of a cell's atoms on sites moved by over 0.6 Å, so many of its defects may have changed their form, and the name says only how they began.", "r²SCAN": 187.0, "PBEsol": 186.0, "LDA": 185.0}, {"member": "11.8 for each 100 of all its sites, which is 24% of its Rh sites", "note": "In the relaxation up to 42% of a cell's atoms on sites moved by over 0.6 Å, so the lattice has partly rebuilt itself, and the name says only how it began. A cell changed its shape by 7%, which a film's surroundings might not allow. A relaxation stopped early, with forces of up to 0.19 eV/Å and pressures of up to 0.1 GPa.", "r²SCAN": 286.0, "PBEsol": 269.0, "LDA": 266.0}], "agreement": {"margin": 2.0, "all methods": {"on_each_member's_sign": {"agree": 3, "disagree": 0}, "on_each_pair's_order": {"agree": 3, "disagree": 0}}, "PBEsol against r²SCAN": {"on_each_member's_sign": {"agree": 3, "disagree": 0}, "on_each_pair's_order": {"agree": 3, "disagree": 0}, "mean_difference": -6.67, "mean_absolute_difference_as_percent_of_the_mean_size": 3.2, "mean_absolute_difference_in_changes_between_members_as_percent_of_their_mean_size": 11.4}, "LDA against r²SCAN": {"on_each_member's_sign": {"agree": 3, "disagree": 0}, "on_each_pair's_order": {"agree": 3, "disagree": 0}, "mean_difference": -8.33, "mean_absolute_difference_as_percent_of_the_mean_size": 4.0, "mean_absolute_difference_in_changes_between_members_as_percent_of_their_mean_size": 12.9}}}]}